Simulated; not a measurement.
{"formula": "C8H10FeO4", "space_group": "P-1", "property": "band gap and magnetic moments under pressure", "method": {"name": "r²SCAN+rVV10, from cells of slightly less and more volume with the shape and atoms relaxed, at 0 K", "program": "dft", "known_error": "In our tests of r²SCAN on nine mostly stiff crystals without moments, the gap's dE/d ln V was on average 1.0 eV from the measured one and its dE/dP 7 meV per GPa, though a soft crystal's error per GPa can be many times that, and those tests say nothing of a magnet's slopes."}, "notes": ["Its molecules, chains or layers are only weakly bound to one another, so the modulus, and any slope per GPa, is rough.", "The remaining notes are on the crystal's structure and ground state.", "Without a U, the gap in r²SCAN+rVV10 of a compound with moments on an open d shell can be several times too narrow.", "r²SCAN+rVV10 can choose the wrong magnetic order, or give one to a crystal that really has none."], "caution": "Some of these results are doubtful; see the notes after them.", "values": {"gap_slope_with_pressure_meV_per_GPa": -11.1, "gap_slope_with_log_volume_eV": 0.17, "least_direct_gap_slope_with_log_volume_eV": 0.17, "log_moment_slope_with_log_volume": 0.03, "hydrostatic_bulk_modulus_GPa": 15.4}, "structure": {"cell": {"a": 5.142, "b": 6.534, "c": 13.069, "alpha": 99.48, "beta": 100.93, "gamma": 102.25}, "sites": [["Fe", "2i", 0.2398, 0.3941, 0.4548], ["H", "2i", 0.0436, 0.9938, 0.1456], ["H", "2i", 0.0859, 0.9759, 0.6744], ["H", "2i", 0.1294, 0.704, 0.7859], ["H", "2i", 0.1629, 0.9408, 0.9612], ["H", "2i", 0.1771, 0.3449, 0.78], ["H", "2i", 0.258, 0.339, 0.9721], ["H", "2i", 0.312, 0.8234, 0.2188], ["H", "2i", 0.4708, 0.8476, 0.8466], ["H", "2i", 0.4514, 0.7593, 0.0336], ["H", "2i", 0.4853, 0.5107, 0.1552], ["C", "2i", 0.1678, 0.0074, 0.8899], ["C", "2i", 0.2681, 0.8644, 0.81], ["C", "2i", 0.2884, 0.9605, 0.7111], ["C", "2i", 0.3452, 0.2371, 0.9201], ["C", "2i", 0.3727, 0.8069, 0.6323], ["C", "2i", 0.3756, 0.3291, 0.8218], ["C", "2i", 0.4826, 0.1843, 0.7432], ["C", "2i", 0.5036, 0.2871, 0.6487], ["O", "2i", 0.1847, 0.6561, 0.5667], ["O", "2i", 0.293, 0.2424, 0.5733], ["O", "2i", 0.2763, 0.5782, 0.3476], ["O", "2i", 0.3784, 0.1773, 0.3635]], "relaxed_in": "r²SCAN+rVV10", "starting_structure": "a measured one from the Crystallography Open Database"}, "ground_state": {"method": "r²SCAN+rVV10", "program": "dft", "energy_above_hull_meV_per_atom": 115, "band_gap_eV": 0.66, "magnetic_order": "antiferromagnetic"}, "notes_on_the_results": {"notes": ["With 2% less and more volume (steps of 0.02 in ln V), and the shape and atoms relaxed, in the same magnetic order, the pressure changes by +0.35 and −0.26 GPa, which is a bulk modulus of 15.4 GPa. Each 1% of volume changes a by 0.19%, b by 0.16% and c by 0.48%, and the angles too.", "The r²SCAN+rVV10 gap changes by −4 meV when squeezed and by +3 meV when stretched, so dE/d ln V is 0.17 eV and dE/dP is −11.1 meV per GPa.", "The gap stays direct, so the least direct gap has nearly the same slope.", "The integral of the spin density's size, which is 0.18 μB per atom, changes by −0.06% when squeezed and by +0.05% when stretched, so d ln m/d ln V is 0.03.", "A slope of under 1 eV in the volume is within the method's error, so even its sign is unsure."]}, "run_times": {"this_property": ["r²SCAN+rVV10 relaxation in a fixed cell, 11 runs (92 atoms, 56 k-points, spin-polarised): from 87 s (3 steps) to 3.4 min (7 steps) on 16 vCPUs (AMD EPYC), summing to 28 min.", "r²SCAN+rVV10 single point with band energies, 3 runs (92 atoms, 56 k-points, spin-polarised): from 68 s to 2.0 min (both of those: bands at 42 k-points) on 16 vCPUs (AMD EPYC), summing to 4.8 min.", "Together these used 8.7 vCPU-hours."]}}